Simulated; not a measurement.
{"formula": "RbPbVO5", "space_group": "C2/c", "property": "effective masses", "method": {"name": "r²SCAN without spin–orbit coupling or phonons, as the bare bands' conductivity masses, averaged over each edge's carriers at 300 K", "program": "The DFT code and BoltzTraP2 26.3.1", "known_error": "We have no test on bands as narrow as its holes', whose masses depend strongly on the functional, and whose real carriers often hop as small polarons, while in our tests the electrons' masses of 12 semiconductors were 8% off HSE06's."}, "notes": ["A carrier's mass is the harmonic mean over directions.", "The distance to the next band is the least at one k-point, among the states within 0.1 eV of the edge.", "Values are capped at 50 mₑ. A heavier mass is only rough, and the interpolation's noise can make it far too light.", "Coordinates of k are in the reciprocal axes of the conventional cell.", "The remaining notes are on the crystal's structure and ground state.", "The gap in r²SCAN is typically 20 to 30% too narrow, by our tests."], "values": {"electron_mass_mₑ": 0.96, "electron_masses_by_direction_mₑ": {"along c": 0.54, "along b": 1.1, "normal to the bc plane": 2.9}, "electron_density_of_states_mass_mₑ": 1.2, "effective_density_of_conduction_states_at_300_K_per_cm3": 3.2e+19, "conduction_bottom_at": "zone-boundary point k = (0, 1, 0)", "distance_to_the_next_conduction_band_eV": 2.33, "hole_mass_mₑ": 5.4, "hole_masses_by_direction_mₑ": {"at 4° from the normal to the bc plane": 3.2, "at 4° from c": 4.4, "along b": "over 50"}, "hole_density_of_states_mass_mₑ": 11, "effective_density_of_valence_states_at_300_K_per_cm3": 9.6e+20, "valence_top_at": "zone-boundary point k = (0.5, 0.5, 0)", "distance_to_the_next_valence_band_eV": 0.0}, "structure": {"cell": {"a": 7.368, "b": 10.002, "c": 7.58, "beta": 114.72}, "sites": [["Rb", "4e", 0, 0.3434, 0.25], ["Pb", "4a", 0, 0, 0], ["V", "4e", 0, 0.6926, 0.25], ["O", "4e", 0, 0.0772, 0.25], ["O", "8f", 0.0901, 0.2056, 0.6217], ["O", "8f", 0.1857, 0.4098, 0.9031]], "relaxed_in": "r²SCAN", "starting_structure": "a calculated one from the Alexandria database"}, "ground_state": {"method": "r²SCAN", "program": "dft", "energy_above_hull_meV_per_atom": 41, "magnetic_order": "none"}, "notes_on_the_results": {"notes": ["Holes, whose edge lies at the zone-boundary point k = (0.5, 0.5, 0): 3.22 mₑ at 4° from the normal to the bc plane, 4.39 at 4° from c and 67 along b, with a harmonic mean of 5.43. Their density-of-states mass, with all bands and valleys, is 11.4 mₑ. At the edge's own wavevector, the next band lies 0.18 eV lower. Among the states within 0.1 eV of the edge, that vertical distance falls to zero."]}, "run_times": {"this_property": ["r²SCAN single point with band energies, 5 runs (16 atoms, 36 k-points): from 4 s (bands at 63 k-points) to 28 s (bands at 320 k-points) on 16 vCPUs, summing to 62 s.", "BoltzTraP2, band interpolation and Boltzmann transport (16 atoms, 7 bands, 572 irreducible k-points): 7 s on 4 vCPUs (AMD EPYC).", "Together these used 17 vCPU-minutes."]}}